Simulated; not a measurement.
{"formula": "Mg2CoWO6", "space_group": "R3", "property": "effective masses", "method": {"name": "r²SCAN+U without spin–orbit coupling or phonons, as the bare bands' conductivity masses, averaged over each edge's carriers at 300 K", "program": "The DFT code and BoltzTraP2 26.3.1"}, "notes": ["A carrier's mass is the harmonic mean over directions.", "The distance to the next band is the least at one k-point, among the states within 0.1 eV of the edge.", "Spin–orbit coupling on its heavy atoms can change the masses markedly.", "The moments are held in their order, which a real crystal may have lost at 300 K. Another order, even of nearly the same energy, can halve or double a heavy mass.", "These masses can depend strongly on the U, and with the same U two codes differed by a quarter in one of our tests. Real carriers in such a crystal may hop as small polarons, which are left out.", "The remaining notes are on the crystal's structure and ground state.", "In our tests on oxides, the gap in r²SCAN with a U missed measured ones by 0.5 eV on average, and was about as often too wide as too narrow.", "r²SCAN+U can choose the wrong magnetic order, or give one to a crystal that really has none."], "caution": "Some of these results are doubtful; see the notes after them.", "structure": {"cell": {"a": 5.14, "c": 13.889}, "sites": [["Mg", "3a", 0, 0, 0], ["Mg", "3a", 0, 0, 0.5012], ["Co", "3a", 0, 0, 0.2165], ["W", "3a", 0, 0, 0.7052], ["O", "9b", 0.0286, 0.6963, 0.7701], ["O", "9b", 0.0439, 0.3744, 0.2775]], "relaxed_in": "r²SCAN+U (U = 2.3 eV on Co and 3 eV on W)", "starting_structure": "a calculated one from the Alexandria database"}, "values": {"electron_mass_mₑ": 2.6, "electron_masses_by_direction_mₑ": {"in the ab plane": 2.0, "along c": 6.3}, "electron_density_of_states_mass_mₑ": 5.4, "effective_density_of_conduction_states_at_300_K_per_cm3": 3.2e+20, "distance_to_the_next_conduction_band_of_its_spin_eV": 0.09, "hole_mass_mₑ": 6.5, "hole_masses_by_direction_mₑ": {"in the ab plane": 5.0, "along c": 16}, "hole_density_of_states_mass_mₑ": 9.5, "effective_density_of_valence_states_at_300_K_per_cm3": 7.3e+20, "distance_to_the_next_valence_band_of_its_spin_eV": 0.15}, "ground_state": {"method": "r²SCAN+U", "program": "dft", "energy_above_hull_meV_per_atom": 30, "magnetic_order": "antiferromagnetic"}, "notes_on_the_results": {"notes": ["The magnetic cell is twice as large as the crystal's primitive cell. That folds the bands, so the next band can be the same one, brought from another wavevector."], "on_the_method": {"known_error": "We have no test on magnets or on bands as narrow as its holes', whose masses depend strongly on the functional and the U, and whose real carriers often hop as small polarons."}}, "run_times": {"this_property": ["r²SCAN+U single point with band energies, 5 runs (20 atoms, 256 k-points, spin-polarised): from 30 s (bands at 46 k-points) to 82 s (bands at 320 k-points) on 16 vCPUs (AMD EPYC), summing to 4.9 min.", "BoltzTraP2, band interpolation and Boltzmann transport (20 atoms, 16 bands, 391 irreducible k-points): 10 s on 4 vCPUs (AMD EPYC).", "Together these used 79 vCPU-minutes."]}}